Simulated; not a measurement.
{"formula": "YTiSbO6", "space_group": "P312", "property": "elastic stiffness", "method": {"name": "r²SCAN, from the stresses under strains of about 1% with the atoms relaxed, at 0 K", "program": "dft", "known_error": "In our tests of r²SCAN on semiconductors and insulators without moments, the bulk modulus was typically 6% from the measured one (167 crystals), and the shear modulus 4%, mostly too high (57)."}, "notes": ["The constants are the independent ones, in Voigt's notation, with x along a and y in the plane of a and b.", "The first three moduli are a polycrystal's, as Hill's means of Reuss's and Voigt's bounds, and they give the sound speeds and the Debye temperature. The hydrostatic bulk modulus is a single crystal's, in the limit of zero pressure. The minimum conductivity is Cahill's estimate of what vibrations alone would carry in the same solid fully disordered, at high temperature, and isn't the crystal's.", "An elastically stable crystal can still have unstable vibrations.", "The values leave out spin–orbit coupling.", "The remaining notes are on the crystal's structure and ground state.", "In a wide-gap oxide of Ti, V, Nb, Ta, Mo or W, the gap in r²SCAN is typically 0 to 15% below the measured edge of absorption, by our tests."], "structure": {"cell": {"a": 5.17, "c": 4.86}, "sites": [["Y", "1a", 0, 0, 0], ["Ti", "1d", "1/3", "2/3", 0.5], ["Sb", "1f", "2/3", "1/3", 0.5], ["O", "6l", 0.002, 0.3625, 0.2784]], "relaxed_in": "r²SCAN", "starting_structure": "a calculated one, made by putting other elements into a structure from the Materials Project or the Crystallography Open Database and relaxing it with the learned potential PET-OMat"}, "values": {"bulk_modulus_GPa": 162, "shear_modulus_GPa": 75.0, "young_modulus_GPa": 195, "poisson_ratio": 0.3, "elastically_stable": true, "elastic_constants_GPa": {"C11": 305, "C12": 142, "C13": 107, "C33": 191, "C44": 81.5, "C15": 24.1}, "density_g_per_cm3": 5.23, "hydrostatic_bulk_modulus_GPa": 155, "bulk_modulus_bounds_GPa": [155, 168], "shear_modulus_bounds_GPa": [71.4, 78.5], "universal_anisotropy_index": 0.58, "bulk_over_shear_modulus": 2.16, "young_moduli_along_x_y_z_GPa": [204, 204, 140], "linear_compressibilities_along_x_y_z_per_TPa": [1.35, 1.35, 3.74], "longitudinal_sound_speed_km_per_s": 7.07, "transverse_sound_speed_km_per_s": 3.79, "mean_sound_speed_km_per_s": 4.23, "debye_temperature_K": 542, "minimum_lattice_thermal_conductivity_W_per_m_K": 1.5}, "ground_state": {"method": "r²SCAN", "program": "dft", "energy_above_hull_meV_per_atom": 20, "magnetic_order": "none"}, "run_times": {"this_property": ["r²SCAN relaxation in a fixed cell for the elastic constants, 4 runs (9 atoms, 6×6×6 k-mesh, 5 steps): 9 to 17 s each on 16 vCPUs (AMD EPYC), summing to 48 s."]}}